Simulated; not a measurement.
{"formula": "NaBaP3O9", "space_group": "P2_12_12_1", "property": "the gap and the moments in HISS, a hybrid with two range separations", "method": {"name": "a middle-range hybrid, starting from the crystal as relaxed in r²SCAN", "program": "dft", "run_in": "HISS", "in_general": "HISS has exact exchange only at middle range (Lucero et al., 2012). Spin–orbit coupling and zero-point motion are left out. Allowing for those, in our tests it usually beat HSE06 in main-group semiconductors above 1.5 eV (tetrahedral ones mostly within 0.3), copper and silver halides, and wide-gap ionic crystals, though there it stays too narrow. Narrower gaps were too wide, and transition-metal oxides' by up to 3 eV. The DFT code gives the levels and the moments, and our own scripts find the band edges among them.", "caveats": ["The authors of HISS fitted its three parameters partly to the band gaps of a small set of solids, and this crystal may have been among them."]}, "notes": ["The DFT code calculated the crystal as relaxed in r²SCAN, with no atom moved, in HISS, which has exact exchange only at middle range, on PBE: at most 36%, where two electrons are 0.8 Å apart, and none where they meet or are far apart."], "values": {"band_gap_by_HISS_in_eV": 8.54, "excess_of_the_least_direct_gap_over_the_band_gap_by_HISS_in_eV": 0}, "structure": {"cell": {"a": 5.773, "b": 11.09, "c": 12.32}, "sites": [["Na", "4a", 0.102, 0.0245, 0.3647], ["Ba", "4a", 0.0965, 0.3925, 0.4176], ["P", "4a", 0.09, 0.2996, 0.6854], ["P", "4a", 0.1022, 0.6512, 0.6438], ["P", "4a", 0.115, 0.9121, 0.6292], ["O", "4a", 0.0106, 0.0611, 0.9275], ["O", "4a", 0.0218, 0.999, 0.5481], ["O", "4a", 0.0846, 0.1805, 0.7593], ["O", "4a", 0.0816, 0.4028, 0.7766], ["O", "4a", 0.1062, 0.7785, 0.58], ["O", "4a", 0.1224, 0.8038, 0.8846], ["O", "4a", 0.1576, 0.062, 0.1807], ["O", "4a", 0.169, 0.3741, 0.1943], ["O", "4a", 0.1845, 0.6931, 0.1271]], "relaxed_in": "r²SCAN", "starting_structure": "a measured one from the Crystallography Open Database"}, "notes_on_the_results": {"notes": ["Band gap (HISS): 8.54 eV, direct, at Γ. The valence bands are as high at a point near k = (0.38, 0.17, 0.06), to within 0.01 eV. r²SCAN's own gap is 6.32 eV, and direct. Here k is in the reciprocal axes of the conventional cell."]}, "run_times": {"this_calculation": ["HISS single point with band energies (56 atoms, 8 k-points, bands at 5 k-points): 14 min on 32 vCPUs (Intel Xeon)."]}}